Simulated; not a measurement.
{"formula": "Sr2FeO3Cl", "space_group": "P4/nmm", "property": "orbital make-up of the electronic states", "method": {"name": "r²SCAN+U (U = 2.5 eV on Fe), with Löwdin's projections of the states", "program": "our DFT code", "known_error": "In our tests on eleven compounds of Cr to Ni, VASP's U, which acts on other orbitals than our DFT code's, gave the d states 1 to 9 points more of the valence edge, in one made the lowest empty state another band's, and moved the d states' centre up by up to 0.4 eV and the anion's p down by up to 0.6 in the five where those were compared, while another choice of orbitals often changes a share by 10 to 60% of itself."}, "notes": ["Our DFT code projects the states on free atoms' orbitals, made orthogonal by Löwdin's method, and our own script averages over energy, so counts and shares are approximate.", "A shell's centre is the mean energy of the middle 80% of its filled states, over all its element's atoms, and its marks are the means around their 10% and 90% points. Its count includes its share of the bonds, so a formally empty shell has one too.", "What a shell has below the lowest energy that is counted, as in the 2s bands of N, O and F, is left out, so its count can be short.", "Energies are from the valence-band top, and states are counted down to −12 eV. A shell may have gaps between its marks, so its centre is a mean and needn't be a level. Weight in a distant band can pull a mark far out, and the centre too.", "The U lowers the filled states of the shell that it acts on and raises the empty ones, so these figures depend on its size.", "The shares of the highest filled and the lowest empty state are means over any states that are degenerate with them. Those within 0.3 eV can differ, since a flatter band nearby can outweigh that state.", "The rest of the states lies in shells that aren't named, such as most elements' outer s, or in no orbital, as between the atoms. Most metals' empty p shells aren't projected on, so their neighbours' counts and shares take in part of that weight.", "The empty d shell of Sr is projected on for the shares, and not for the counts.", "The d shell of Sr is wide enough to take in part of the neighbours' states, so its weight in the filled states can be too high.", "The remaining notes are on the crystal's structure and ground state.", "In our tests on oxides, the gap in r²SCAN with a U missed measured ones by 0.5 eV on average, and was about as often too wide as too narrow.", "r²SCAN+U can choose the wrong magnetic order, or give one to a crystal that really has none."], "structure": {"origin_choice": 2, "cell": {"a": 3.931, "c": 14.375}, "sites": [["Sr", "2c", 0.25, 0.25, 0.0958], ["Sr", "2c", 0.25, 0.25, 0.343], ["Fe", "2c", 0.25, 0.25, 0.7937], ["O", "2c", 0.25, 0.25, 0.9256], ["O", "4f", 0.75, 0.25, 0.2297], ["Cl", "2c", 0.25, 0.25, 0.5764]], "relaxed_in": "r²SCAN+U (U = 2.5 eV on Fe)", "starting_structure": "a measured one from the Crystallography Open Database"}, "values": {"filled_shells": {"Fe 3d": {"electrons_per_atom": 5.7, "centre_eV": -5.25, "lower_mark_eV": -6.3, "upper_mark_eV": -1.4}, "O 2p": {"electrons_per_atom": 5.3, "centre_eV": -2.11, "lower_mark_eV": -4.5, "upper_mark_eV": -0.7}, "Cl 3p": {"electrons_per_atom": 5.7, "centre_eV": -3.01, "lower_mark_eV": -4.0, "upper_mark_eV": -2.1}}, "shares_within_0.3_eV_of_the_valence_band_top_percent": {"O 2p": 72, "Fe 3d": 23, "Sr 4d": 1, "Cl 3p": 1, "the rest": 3}, "shares_within_0.3_eV_of_the_conduction_band_bottom_percent": {"Fe 3d": 85, "O 2p": 11, "Sr 4d": 3, "the rest": 2}, "shares_of_the_highest_filled_state_percent": {"O 2p": 75, "Fe 3d": 21, "Cl 3p": 1, "Sr 4d": 1, "the rest": 3}, "shares_of_the_lowest_empty_state_percent": {"Fe 3d": 83, "O 2p": 11, "Sr 4d": 5, "the rest": 1}}, "ground_state": {"method": "r²SCAN+U", "program": "our DFT code", "energy_above_hull_meV_per_atom": 0, "magnetic_order": "antiferromagnetic"}, "run_times": {"this_property": ["Our DFT code, r²SCAN+U single point with density of states, 2 runs (28 atoms, 75 k-points, 400-point k-mesh for the density of states, spin-polarised): 1.9 to 2.1 min each on 16 vCPUs (AMD EPYC).", "Of these, the runs added for the analysis of the shells (methods run: r²SCAN+U) used 31 vCPU-minutes.", "Of these, the runs added for the analysis of the band edges (methods run: r²SCAN+U) used 34 vCPU-minutes.", "A calculation may also rest on runs that weren't added for it."]}}